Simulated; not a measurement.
{"material": "amorphous Zr₇₃Hf₂₇ oxynitride with 26% N", "family": "amorphous high-κ oxides", "design": {"base": "Zr", "second": "Hf", "second_percent": 27, "third": null, "third_percent": 0, "fourth": null, "fourth_percent": 0, "nitrogen": 26}, "nominal_atomic_percent": {"Hf": 9.75, "N": 16.61, "O": 47.28, "Zr": 26.35}, "method": "One cell of this glass, which learned potentials quenched from the melt and DFT then relaxed. One cell's values scatter about the glass's. Springs kept the hot anions from pairing. So fast a quench leaves more disorder than a real glass has, and the composition may really crystallise or unmix. VASP then calculated the cells in r²SCAN+rVV10 at one k-point, without spin. A cell counts as relaxed if no force is over 0.15 eV/Å. A learned potential proposes how the ions follow a strain or a field, and directions in which it slides are pinned. That can leave one cell's modulus a fifth too high. The moduli are Voigt's averages, an upper bound. Neighbours are counted within 1.32 times the cation's usual distance to its three nearest anions, and their means are over the cations. The mean bond length averages each kind of bond's median. The formation energy is from the elements' crystals and molecules, whose runs had their own cutoff and k-meshes, with no correction. The electrons' responses are plain r²SCAN's. The spectrum is of independent electrons on a finer mesh, with the empty bands raised by HSE06's shift. Tauc's line is fitted where α is 30,000 to 200,000 per cm, and no gap is given where it ends well below the cells' lowest transitions. The index is at 633 nm, from ε∞ in a finite field, with that spectrum's dispersion.", "check_against_measurements": {"summary": "Against measurements on dense films and bulk glasses of oxides and oxynitrides, this method's mean error, and its root-mean-square error in a change, were: density 1% low and 5% (45 cases); Young's modulus 18% low and 21% (29 cases); index 1% high and 3% (34 cases); dielectric constant κ 3% low and 37% (76 cases); Tauc gap 13% low and 23% (31 cases, and 1 with no value). Over amorphous materials of all sorts, they were 1% high and 2% for 50 bond lengths, and 1% high and 13% for 53 coordination numbers. No formation energy or thermal conductivity was compared.", "properties": {"density": {"bar": "met", "least_change_taken_as_resolved": "12%"}, "Young's modulus": {"bar": "missed, with an error in a change of 21% (23% among films), against a bar of 11% and 64% for predicting no change", "least_change_taken_as_resolved": "26%"}, "refractive index": {"bar": "missed, with an error in a change of 4.1% among films, against a bar of 3.5% and 19% for predicting no change", "least_change_taken_as_resolved": "7%"}, "dielectric constant κ": {"bar": "missed, with an error in a change of 37% (45% among films), against a bar of 15% and 90% for predicting no change", "least_change_taken_as_resolved": "57%"}, "Tauc gap": {"bar": "missed, with an error in a change of 23%, against a bar of 9% and 39% for predicting no change", "least_change_taken_as_resolved": "26%"}, "mean bond length": {"bar": "missed, with an error in a change of 2.7% among films, against a bar of 2% and 22% for predicting no change", "least_change_taken_as_resolved": "4%"}, "mean coordination number": {"bar": "missed, with an error in a change of 13% (15% among films), against a bar of 10% and 69% for predicting no change", "least_change_taken_as_resolved": "17%"}}}, "known_limit": "In the comparison with measurements, five of nine films with much La or Zr had a calculated κ of 1.6 to 1.8 times the measured one, though two of LaLuO₃ had a third too little. So a rise in κ that comes from adding either may not be real.", "atoms_in_the_cell": {"Hf": 10, "N": 18, "O": 49, "Zr": 28}, "density_g_per_cm3": 6.807, "youngs_modulus_gpa": 145.795, "mean_coordination": 6.316, "mean_bond_length_angstrom": 2.154, "formation_energy_ev_per_atom": -3.093, "bulk_modulus_gpa": 142.773, "shear_modulus_gpa": 54.818, "failures": [], "structure_from_the_learned_potential": {"cubic_cell_side_angstrom": 10.952, "positions_angstrom": {"Hf": [[6.187, 9.868, 2.271], [3.648, 10.015, 0.106], [10.875, 2.447, 6.866], [0.748, 0.059, 9.804], [0.18, 9.451, 1.951], [4.925, 7.371, 6.72], [9.623, 10.527, 4.639], [10.763, 7.515, 9.821], [7.204, 2.609, 5.829], [8.362, 2.909, 9.455]], "N": [[5.729, 5.756, 10.795], [9.682, 8.846, 3.296], [2.703, 4.628, 4.95], [6.153, 3.145, 10.212], [7.714, 0.877, 9.543], [3.515, 5.475, 7.556], [8.471, 3.089, 0.66], [8.97, 3.01, 7.343], [6.461, 2.397, 2.096], [9.87, 8.553, 0.478], [4.829, 0.233, 9.764], [2.03, 1.892, 3.222], [5.283, 3.042, 4.782], [10.336, 8.911, 5.937], [7.623, 10.929, 1.269], [6.187, 5.554, 2.62], [6.205, 8.985, 7.046], [3.454, 6.452, 2.426]], "O": [[5.859, 6.549, 8.385], [5.87, 3.615, 7.361], [10.383, 2.846, 2.416], [0.443, 5.369, 2.665], [1.654, 9.82, 3.747], [0.886, 4.087, 7.852], [4.308, 8.18, 10.506], [2.865, 5.205, 10.296], [6.83, 8.113, 3.125], [10.488, 6.061, 6.111], [10.426, 3.275, 10.014], [10.251, 0.447, 0.153], [2.483, 10.141, 9.338], [4.283, 8.943, 2.051], [7.933, 4.919, 8.994], [1.928, 1.666, 10.636], [8.433, 1.622, 4.409], [1.166, 7.04, 8.243], [3.34, 8.208, 7.595], [7.845, 6.888, 6.228], [5.311, 6.026, 5.224], [7.912, 4.52, 5.387], [1.735, 7.679, 10.772], [3.953, 3.509, 2.275], [4.734, 0.328, 1.448], [0.098, 5.774, 10.75], [0.17, 3.683, 5.333], [7.73, 9.097, 9.076], [10.939, 0.853, 5.582], [10.847, 9.436, 8.797], [8.469, 5.854, 0.701], [4.428, 8.604, 4.987], [7.92, 9.859, 5.407], [4.627, 0.201, 7.078], [6.89, 0.852, 6.713], [6.318, 0.154, 3.709], [1.11, 7.72, 2.54], [9.036, 6.337, 3.487], [1.697, 10.477, 0.917], [10.436, 0.31, 2.734], [1.712, 7.442, 5.341], [2.085, 10.479, 6.712], [1.31, 3.773, 0.951], [3.485, 2.92, 8.684], [0.912, 1.398, 8.36], [6.971, 8.188, 0.571], [4.001, 0.312, 4.482], [2.627, 2.035, 6.346], [9.199, 7.032, 8.535]], "Zr": [[3.182, 0.856, 8.168], [1.184, 3.774, 3.702], [2.063, 0.571, 4.87], [4.709, 1.825, 3.146], [5.663, 10.312, 5.491], [1.177, 8.807, 7.028], [1.778, 6.036, 1.195], [1.617, 5.515, 6.552], [10.664, 7.379, 4.421], [1.629, 3.516, 9.769], [7.178, 6.106, 4.357], [6.293, 10.698, 8.372], [5.234, 7.033, 1.359], [0.941, 1.609, 1.577], [6.751, 4.221, 1.036], [3.991, 3.553, 6.395], [4.37, 4.89, 3.597], [5.111, 4.51, 9.071], [8.451, 1.722, 2.349], [3.078, 7.046, 9.244], [8.551, 7.61, 1.927], [6.148, 1.318, 0.131], [8.347, 8.62, 7.017], [2.969, 8.252, 3.615], [10.087, 4.309, 0.899], [7.304, 6.821, 9.81], [8.617, 10.233, 10.618], [8.906, 5.219, 7.096]]}}, "structure_relaxed_by_dft": {"cubic_cell_side_angstrom": 10.946, "positions_angstrom": {"Hf": [[6.168, 9.85, 2.287], [3.633, 10.002, 0.121], [10.901, 2.446, 6.861], [0.753, 0.056, 9.8], [0.153, 9.463, 1.915], [4.918, 7.363, 6.697], [9.641, 10.467, 4.634], [10.772, 7.509, 9.798], [7.209, 2.608, 5.815], [8.358, 2.915, 9.449]], "N": [[5.712, 5.758, 10.775], [9.684, 8.798, 3.273], [2.726, 4.612, 4.962], [6.178, 3.139, 10.209], [7.723, 0.873, 9.536], [3.545, 5.483, 7.548], [8.466, 3.069, 0.678], [8.993, 3.028, 7.353], [6.452, 2.395, 2.093], [9.841, 8.53, 0.461], [4.832, 0.227, 9.769], [2.044, 1.875, 3.221], [5.286, 2.995, 4.787], [10.333, 8.884, 5.92], [7.615, 10.893, 1.273], [6.173, 5.562, 2.614], [6.19, 9.003, 7.033], [3.44, 6.447, 2.441]], "O": [[5.857, 6.596, 8.375], [5.908, 3.598, 7.335], [10.376, 2.855, 2.444], [0.452, 5.426, 2.748], [1.577, 9.809, 3.787], [0.903, 4.089, 7.868], [4.289, 8.172, 10.512], [2.814, 5.227, 10.314], [6.832, 8.113, 3.144], [10.486, 6.055, 6.108], [10.418, 3.301, 10.03], [10.254, 0.407, 0.183], [2.493, 10.158, 9.353], [4.264, 8.939, 2.042], [7.838, 4.907, 8.964], [1.914, 1.68, 10.644], [8.432, 1.65, 4.414], [1.174, 7.029, 8.219], [3.346, 8.211, 7.586], [7.831, 6.894, 6.214], [5.318, 5.971, 5.24], [7.918, 4.514, 5.375], [1.72, 7.711, 10.741], [3.937, 3.51, 2.288], [4.738, 0.32, 1.445], [0.082, 5.786, 10.772], [0.226, 3.697, 5.344], [7.725, 9.067, 9.064], [10.921, 0.841, 5.599], [10.853, 9.426, 8.78], [8.438, 5.839, 0.691], [4.452, 8.577, 4.966], [7.92, 9.853, 5.381], [4.655, 0.303, 7.062], [6.933, 0.842, 6.702], [6.318, 0.173, 3.701], [1.133, 7.756, 2.482], [9.026, 6.297, 3.462], [1.698, 10.476, 0.919], [10.398, 0.31, 2.74], [1.723, 7.42, 5.311], [2.104, 10.473, 6.73], [1.292, 3.787, 1.006], [3.503, 2.932, 8.678], [0.919, 1.413, 8.374], [6.939, 8.193, 0.58], [3.967, 0.247, 4.445], [2.592, 2.042, 6.348], [9.186, 6.998, 8.54]], "Zr": [[3.189, 0.87, 8.18], [1.223, 3.785, 3.686], [2.04, 0.569, 4.884], [4.681, 1.803, 3.148], [5.662, 10.333, 5.49], [1.186, 8.792, 7.001], [1.753, 6.068, 1.199], [1.602, 5.498, 6.537], [10.673, 7.313, 4.353], [1.633, 3.536, 9.774], [7.173, 6.105, 4.358], [6.29, 10.707, 8.356], [5.2, 7.024, 1.342], [0.931, 1.617, 1.581], [6.729, 4.221, 1.031], [4.002, 3.539, 6.403], [4.374, 4.898, 3.596], [5.194, 4.522, 9.041], [8.453, 1.698, 2.373], [3.09, 7.036, 9.233], [8.523, 7.586, 1.913], [6.159, 1.313, 0.138], [8.351, 8.617, 6.993], [2.955, 8.283, 3.612], [10.065, 4.307, 0.922], [7.304, 6.854, 9.789], [8.607, 10.216, 10.604], [8.897, 5.212, 7.088]]}}, "run_times": ["melt and quench on the learned potential PET-MAD-S 1.6 (with VASP's single points, to correct its pressure), 6 runs (97 to 105 atoms): 6,334 to 11,297 s each on 4 vCPUs (AMD EPYC).", "r²SCAN+rVV10 relaxation in VASP, 6 runs (97 to 105 atoms): 307 to 902 s each on 16 vCPUs (AMD EPYC, Intel Xeon).", "r²SCAN response to a field in VASP, 4 runs (97 atoms): 846 to 2,171 s each on 16 vCPUs (AMD EPYC, Intel Xeon).", "r²SCAN+rVV10 force constants in VASP, 4 runs (97 atoms): 400 to 903 s each on 16 vCPUs (AMD EPYC, Intel Xeon).", "r²SCAN+rVV10 elastic constants in VASP, 6 runs (97 to 105 atoms): 472 to 1,446 s each on 16 vCPUs (AMD EPYC, Intel Xeon).", "HSE06 levels in VASP, 4 runs (97 atoms): 194 to 308 s each on 16 vCPUs (AMD EPYC, Intel Xeon).", "r²SCAN optical spectrum in VASP, 4 runs (97 atoms): 423 to 1,314 s each on 16 vCPUs (AMD EPYC, Intel Xeon)."]}